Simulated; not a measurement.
{"formula": "Na2BiInTe4", "space_group": "P2/m", "property": "electric field gradients and quadrupole couplings", "method": {"name": "r²SCAN+rVV10", "program": "dft", "known_error": "In our tests on 74 crystals, 83 quadrupole couplings of various elements lay typically 10% from the measured ones, and within 25% four times in five, though small ones can be far off."}, "notes": ["The gradients are for atoms at rest. Vzz is the tensor's principal value of largest size. A coupling is the size of eQVzz/h, for the isotope's tabulated quadrupole moment Q (Stone, IAEA, INDC(NDS)-0833, 2021, and for Bi arXiv:2503.19488). A site's number counts its element's sites in the structure's order. The gradients are calculated with harder PAW data than usual, which can change the gradients at elements other than Bi by about a tenth.", "Spin–orbit coupling is left out, which can move the gradients at and beside Bi, In and Te. In our tests it moved some heavy elements' by next to nothing, and Bi's in Bi₂Se₃ by over half.", "The remaining notes are on the crystal's structure and ground state.", "Without spin–orbit coupling, the gap in r²SCAN+rVV10 of a compound of Pb, Bi or Po can be far wider than the real one, as it is in PbTe and Bi₂Te₃."], "values": {"sites": {"Na1": {"Vzz_1e21_V_per_m2": -0.113, "asymmetry": 0.13, "isotope": "23Na", "quadrupole_coupling_size_MHz": 0.284, "highest_NQR_line_MHz": 0.142}, "Na2": {"Vzz_1e21_V_per_m2": -0.177, "asymmetry": 0.11, "isotope": "23Na", "quadrupole_coupling_size_MHz": 0.444, "highest_NQR_line_MHz": 0.222}, "Bi": {"Vzz_1e21_V_per_m2": 3.72, "asymmetry": 0.01, "Vzz_axis": "at 49° to its shortest bond (to Te)", "isotope": "209Bi", "quadrupole_coupling_size_MHz": 38.0, "highest_NQR_line_MHz": 6.33}, "In": {"Vzz_1e21_V_per_m2": -0.63, "asymmetry": 0.49, "isotope": "115In", "quadrupole_coupling_size_MHz": 11.7, "highest_NQR_line_MHz": 1.91}, "Te1": {"Vzz_1e21_V_per_m2": 3.22, "asymmetry": 0.28}, "Te2": {"Vzz_1e21_V_per_m2": -6.36, "asymmetry": 0.74}}}, "structure": {"cell": {"a": 7.561, "b": 4.365, "c": 7.93, "beta": 108.44}, "sites": [["Na", "1a", 0, 0, 0], ["Na", "1e", 0.5, 0.5, 0], ["Bi", "1f", 0, 0.5, 0.5], ["In", "1g", 0.5, 0, 0.5], ["Te", "2m", 0.2557, 0, 0.7363], ["Te", "2n", 0.2689, 0.5, 0.2722]], "relaxed_in": "r²SCAN+rVV10", "starting_structure": "a calculated one from the Alexandria database"}, "ground_state": {"method": "r²SCAN+rVV10", "program": "dft", "energy_above_hull_meV_per_atom": 22, "magnetic_order": "none"}, "notes_on_the_results": {"notes": ["By Löwdin's projections, Bi's p orbital along the axis of Vzz holds 0.83 electrons, and the two across it 0.83 each on average. These counts move charge from anions to cations, so they compare only between sites with like neighbours, and to about 0.03 electron. In our tests an imbalance of under 0.2 electron followed the gradient poorly."]}, "run_times": {"this_property": ["r²SCAN+rVV10 single point with electric field gradients (8 atoms, 144 k-points, 800 eV cutoff): 41 s on 4 vCPUs (Intel Xeon).", "r²SCAN+rVV10 single point (8 atoms, 144 k-points): 26 s on 4 vCPUs (Intel Xeon).", "Together these used 4.5 vCPU-minutes."]}}